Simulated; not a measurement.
{"formula": "Sc12MgIn3", "space_group": "P4/mmm", "property": "magnetic ground state among collinear orders", "method": {"name": "r²SCAN", "program": "dft", "known_error": "On metals with no moment on V to Ni or in an f shell in our tests, it told rightly whether a magnet has a net moment or is an antiferromagnet in 4 of 7, gave moments to 7 of 18 that have no magnetic order, and made weak magnets' moments several times too large. Its competing phases and elements may have used any of our builds. Put on one zero, their energies agreed within 0.13 meV per atom in nine of ten, but about one magnetic run in fifty ended in another state."}, "notes": ["The moments are spins alone, and a site's is that within a sphere whose radius is about 0.4 of its atom's shortest bond.", "A label such as Sc1 counts that element's sites, in the structure's order.", "The polarisation is averaged over about 0.1 eV.", "r²SCAN can give a metal moments that are too large, or that the real one lacks, and can choose the wrong order."], "caution": "Some of these results are doubtful; see the notes after them.", "structure": {"cell": {"a": 4.533, "c": 18.274}, "sites": [["Sc", "1a", 0, 0, 0], ["Sc", "1b", 0, 0, 0.5], ["Sc", "2g", 0, 0, 0.2532], ["Sc", "4i", 0, 0.5, 0.1293], ["Sc", "4i", 0, 0.5, 0.3765], ["Mg", "1c", 0.5, 0.5, 0], ["In", "1d", 0.5, 0.5, 0.5], ["In", "2h", 0.5, 0.5, 0.2524]], "relaxed_in": "r²SCAN", "starting_structure": "a calculated one from the Alexandria database"}, "values": {"magnetic_order": "ferromagnetic", "kind_of_order_is_decided_in_this_method": false, "net_moment_μB_per_formula_unit": 7.36, "magnetisation_T": 0.23, "site_moments_μB": {"Sc1": 0.39, "Sc2": 0.48, "Sc3": 0.48, "Sc4": 0.44, "Sc5": 0.47, "In1": -0.07, "In2": -0.07}, "spin_polarisation_at_fermi_level_percent": 63, "list_of_orders": [{"order": "parallel spins", "energy_meV_per_magnetic_atom": 0}, {"order": "spins opposed in none of the Sc3–Sc5 pairs at 3.20 Å, none of the Sc2–Sc5 pairs at 3.20 Å, none of the Sc2–Sc3 pairs at 4.51 Å and all of the Sc4–Sc4 pairs at 4.73 Å (0.5 μB on only 11/12 of the Sc)", "energy_meV_per_magnetic_atom": 3.0}, {"order": "spins opposed in none of the Sc3–Sc5 pairs at 3.20 Å, all of the Sc2–Sc5 pairs at 3.20 Å, none of the Sc1–Sc4 pairs at 3.27 Å, all of the Sc2–Sc3 pairs at 4.51 Å and none of the Sc4–Sc4 pairs at 4.73 Å", "energy_meV_per_magnetic_atom": 11.1}, {"order": "spins opposed in all of the Sc3–Sc5 pairs at 3.20 Å, none of the Sc2–Sc5 pairs at 3.20 Å, all of the Sc1–Sc4 pairs at 3.27 Å, all of the Sc2–Sc3 pairs at 4.51 Å and none of the Sc4–Sc4 pairs at 4.73 Å (0.2 to 0.6 μB on Sc)", "energy_meV_per_magnetic_atom": 13.2}]}, "ground_state": {"method": "r²SCAN", "program": "dft", "energy_above_hull_meV_per_atom": 29}, "notes_on_the_results": {"notes": ["By their coarse meshes of k-points, the list's energies can be several meV off.", "The magnetic order is undecided, since the lowest states are too close to rank with confidence. One of them has opposed spins and no net moment, and the values are for another.", "This is the lowest state found from 34 collinear starts. The list's distances and energies, per Sc, are from rougher runs with fewer k-points, on the structure relaxed from parallel spins. With the two compared states relaxed and with the full k-points, the best other state (spins opposed in none of the Sc3–Sc5 pairs at 3.20 Å, none of Sc2–Sc5 at 3.20 Å, half of Sc1–Sc4 at 3.27 Å, none of Sc2–Sc3 at 4.51 Å and all of Sc4–Sc4 at 4.73 Å) lies 2.5 meV per Sc higher. The list leaves out further states, from +14.0 up."]}}